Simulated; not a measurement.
{"formula": "Mg2Si", "space_group": "Fm-3m", "property": "the elastic constants, and the bulk, shear and Young's moduli", "method": {"name": "small strains, starting from the crystal as relaxed in r²SCAN+D3", "program": "our DFT code", "run_in": "r²SCAN+D3", "as_run": ["Our DFT code strained the relaxed crystal, in r²SCAN+D3."], "in_general": "The cell is strained slightly along each independent direction, its atoms are relaxed, and the elastic constants are read from the stresses, in the ground state's own method and magnetic order. The moduli are Hill's means for a dense polycrystal at 0 K. They say how a perfect crystal gives at first, and nothing of when it yields or breaks. Our DFT code, VASP or ABINIT gives the forces and stresses, and our own scripts fit the constants to them. Outside our DFT code they also relax the atoms, and they correct VASP's stress for its cutoff."}, "notes": ["Our DFT code strained the relaxed crystal, in r²SCAN+D3."], "structure": {"cell": {"a": 6.298}, "sites": [["Mg", "8c", 0.25, 0.25, 0.25], ["Si", "4a", 0, 0, 0]], "relaxed_in": "r²SCAN+D3", "starting_structure": "a measured one from the Crystallography Open Database"}, "values": {"bulk_modulus_in_GPa": 60, "shear_modulus_in_GPa": 53, "Young's_modulus_in_GPa": 123}, "notes_on_the_results": {"notes": ["Elastic constants in GPa (atoms relaxed under strains of about 1%): C₁₁ = 132, C₁₂ = 24.7, C₄₄ = 52.7.", "A polycrystal, by Hill's mean: bulk modulus 60.5 GPa, shear modulus 53.1 GPa, Young's modulus 123 GPa, Poisson's ratio 0.16."]}, "run_times": {"this_calculation": ["Our DFT code, r²SCAN+D3 relaxation in a fixed cell for the elastic constants, 2 runs (3 atoms, 9×9×9 k-mesh, 3 steps): 24 to 26 s each on 4 vCPUs (Intel Xeon)."]}}